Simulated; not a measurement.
{"formula": "Sc5MgSb6", "space_group": "C2/m", "property": "plasma frequency and Fermi velocity", "method": {"name": "r²SCAN+rVV10", "program": "The DFT code and BoltzTraP2 26.3.1", "known_error": "In our tests on 28 metals, its plasma frequencies missed the measured ones by 13% in the median and were mostly too high, most of all in the magnets Fe and FeSn, at 1.7 and 2.6 times the measured."}, "notes": ["BoltzTraP2 interpolated the bands from 205 irreducible k-points. The sums over the Fermi surface are at 300 K, without spin–orbit coupling. The plasma frequency is Drude's, unscreened. All electrons are taken to have one mean free path λ, which isn't calculated. Correlations that make electrons heavier are left out."], "values": {"plasma_frequency_eV": 2.78, "rms_fermi_velocity_1e5_m_per_s": 6.03, "resistivity_times_mean_free_path_1e-16_ohm_m2": 40.3, "lowest_plasma_frequency_eV": 2.74, "highest_plasma_frequency_eV": 2.82, "resistivity_times_mean_free_path_along_best_axis_1e-16_ohm_m2": 39.8, "resistivity_times_mean_free_path_along_worst_axis_1e-16_ohm_m2": 41.2}, "structure": {"cell": {"a": 7.2, "b": 12.47, "c": 7.196, "beta": 109.53}, "sites": [["Sc", "2a", 0, 0, 0], ["Sc", "4g", 0, 0.3342, 0], ["Sc", "4h", 0, 0.1671, 0.5], ["Mg", "2d", 0, 0.5, 0.5], ["Sb", "4i", 0.2474, 0, 0.7515], ["Sb", "8j", 0.248, 0.168, 0.249]], "relaxed_in": "r²SCAN+rVV10", "starting_structure": "a calculated one from the Alexandria database"}, "ground_state": {"method": "r²SCAN+rVV10", "program": "dft", "energy_above_hull_meV_per_atom": 48, "magnetic_order": "none"}, "notes_on_the_results": {"notes": ["The plasma frequency is 2.82 eV at 4° from the normal to the bc plane, 2.79 along b and 2.74 at 4° from c, with a root mean square of 2.78. On their own k-mesh, these sums have 0.21 states per eV and atom at the Fermi level.", "The resistivity times λ is 39.8 × 10⁻¹⁶ Ω m² normal to the bc plane, 40.1 along b and 41.2 along c, with a harmonic mean of 40.3."]}, "run_times": {"this_property": ["r²SCAN+rVV10 single point with band energies, 3 runs (12 atoms, 180 k-points): from 15 s (bands at 88 k-points) to 29 s (bands at 320 k-points) on 16 vCPUs (AMD EPYC), summing to 65 s.", "BoltzTraP2, band interpolation and Boltzmann transport, 2 runs (12 atoms, 4 bands): 5 s (88 irreducible k-points) and 5 s (205 irreducible k-points) on 4 vCPUs (Intel Xeon).", "Together these used 18 vCPU-minutes."]}}